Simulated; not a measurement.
{"formula": "MgAl2SiN4", "space_group": "I-42m", "property": "spin–orbit splittings at the band edges", "method": {"name": "r²SCAN with spin–orbit coupling", "program": "dft", "known_error": "In our tests on 11 semiconductors with no atom heavier than tellurium, r²SCAN's split-off energies were typically 5% under the measured ones (in Carrier and Wei, arXiv:cond-mat/0403409), while its gaps are usually too narrow, and its spin splittings have had only one test against measurement (Sakano et al., arXiv:1205.3005)."}, "notes": ["The bands, and so the gap, were made self-consistent with spin–orbit coupling, with no atom moved.", "Coordinates of k are in the reciprocal axes of the conventional cell.", "The remaining notes are on the crystal's structure and ground state.", "The gap in r²SCAN is typically 20 to 30% too narrow, by our tests."], "values": {"r²SCAN_gap_without_the_coupling_eV": 3.81, "r²SCAN_gap_with_the_coupling_eV": 3.81, "valence_top_at": "zone-boundary point k = (0.5, 0.5, 0)", "conduction_bottom_at": "Γ", "valence_spin_splitting_meV": 0, "valence_spin_splitting_coefficient_α_eV_Å": "under 0.05", "conduction_spin_splitting_meV": 0, "conduction_spin_splitting_coefficient_α_eV_Å": "under 0.05"}, "structure": {"cell": {"a": 4.466, "c": 8.416}, "sites": [["Mg", "2a", 0, 0, 0], ["Al", "4d", 0, 0.5, 0.25], ["Si", "2b", 0, 0, 0.5], ["N", "8i", 0.221, 0.221, 0.3737]], "relaxed_in": "r²SCAN", "starting_structure": "a calculated one from the Alexandria database"}, "ground_state": {"method": "r²SCAN", "program": "dft", "energy_above_hull_meV_per_atom": 42, "magnetic_order": "none"}, "notes_on_the_results": {"notes": ["Without the coupling, neither edge is a threefold level that lies clear of the other bands, so no split-off energy is given.", "Spins at the valence edge: the band's two branches lie within 1 meV of each other. Near the zone-boundary point k = (0.5, 0.5, 0) they have no splitting that is linear in k, or one with a coefficient under 0.05 eV Å.", "Spins at the conduction edge: the band's two branches lie within 1 meV of each other. Near Γ they have no splitting that is linear in k, or one with a coefficient under 0.05 eV Å."]}, "run_times": {"this_property": ["r²SCAN+SOC single point with band energies (8 atoms, 5×5×5 k-mesh, with a search for the band edges): 15 s on 16 vCPUs (Intel Xeon)."]}}